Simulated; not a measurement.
{"formula": "Rb2S", "space_group": "P6_3/mmc", "property": "refractive index and optical absorption", "method": {"name": "r²SCAN+rVV10 by independent particles, moved to HSE06's gap, without excitons, local fields, phonons or spin–orbit coupling", "program": "dft", "known_error": "In our tests on 54 crystals with direct gaps over 1.2 eV, it missed the refractive index measured below the gap by 3% on average, while Abbe numbers were about a quarter too high, and absorption near the edge was often only half the measured."}, "notes": ["The onsets share the error of HSE06's gap. In our tests on 150 semiconductors to which it gave 1 to 4 eV, HSE06 missed the measured gap by 0.3 eV on average, and was up to about 1 eV too narrow in ionic ones.", "The remaining notes are on the crystal's structure and ground state.", "A real form can lie above another if it is made at high pressure or temperature. DFT can also misrank two forms, as r²SCAN puts rutile above anatase, and hcp Co above bcc.", "The gap in r²SCAN+rVV10 is typically 20 to 30% too narrow, by our tests."], "structure": {"cell": {"a": 5.501, "c": 7.243}, "sites": [["Rb", "2a", 0, 0, 0], ["Rb", "2c", "1/3", "2/3", 0.25], ["S", "2d", "1/3", "2/3", 0.75]], "relaxed_in": "r²SCAN+rVV10", "starting_structure": "a calculated one from the Materials Project"}, "values": {"refractive_index_at_long_wavelengths": 1.91, "electronic_permittivity": 3.66, "refractive_index_at_589_nm": 1.99, "refractive_index_at_589_nm_by_polarisation": {"across c": 2.0, "along c": 1.95}, "birefringence_at_long_wavelengths": 0.045, "birefringence_at_589_nm": 0.052, "abbe_number": 16, "onset_of_direct_absorption_at_1_per_μm_eV": 3.54, "onset_above_band_gap_eV": 0.43, "onset_of_direct_absorption_at_10_per_μm_eV": 4.39, "direct_absorption_at_589_nm_per_μm": 0, "efficiency_of_an_ideal_solar_cell_0.5_μm_thick_by_direct_absorption_percent": 1.9}, "ground_state": {"method": "r²SCAN+rVV10", "program": "dft", "energy_above_hull_meV_per_atom": 29, "magnetic_order": "none"}, "notes_on_the_results": {"notes": ["Every transition is moved up by 0.40 eV, which makes the least direct gap 3.12 eV, as in HSE06. That is also its band gap.", "The transition across r²SCAN+rVV10's least direct gap, at Γ, is allowed: its Kane energy 2|p|²/m is 1.10 eV, as a mean over polarisations (0.00 across c and 3.3 along c).", "Direct absorption that is under 1 per μm, but can still matter in a thick piece, begins at the least direct gap of 3.12 eV.", "Some polarisation reaches 1 per μm at 3.16 eV, and at 3.58 eV all of them do, a spread of 0.42 eV. By axis, it is first reached at 3.58 eV across c and 3.16 eV along c.", "Up to 10 eV, the mean ε₂, smoothed by 0.1 eV, has a peak of 6.4 at 5.8 eV.", "Sunlight (AM1.5G) offers 1.3 mA/cm² above the band gap of 3.12 eV, of which a film 500 nm thick on a mirror, with no reflection at its front, absorbs 0.7. With only the radiative loss of a perfect absorber with that gap, a film's efficiency would be 1.9%.", "The remaining notes are on the crystal's structure and ground state.", "The crystal lies 29 meV per atom above another structure of this formula, a measured one (COD 9009068) in space group Fm-3m."]}, "run_times": {"this_property": ["HSE06 single point with band energies (6 atoms, 4×4×4 k-mesh, bands at 2 k-points): 12 s on 16 vCPUs (AMD EPYC).", "r²SCAN+rVV10 single point with independent-particle optics (6 atoms, 100 k-points, 58 bands, k·p interpolation between the k-points): 21 s on 4 vCPUs (AMD EPYC).", "r²SCAN+rVV10 single point with independent-particle optics (6 atoms, 100 k-points, 1 k-point for the optics, 15 empty bands): 10 s on 4 vCPUs (AMD EPYC).", "Together these used 5.3 vCPU-minutes."]}}